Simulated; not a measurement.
{"formula": "Li2Ti6O13", "space_group": "C2/m", "property": "point defect", "of": {"defect": "interstitial H"}, "method": {"name": "r²SCAN supercell at one k-point, searched from several starting structures in PBEsol, corrected for its size, and set against HSE06's band edges", "program": "VASP 6.6.1, with our DFT code for the band edges and the permittivity, and pydefect 0.10.1 for the correction"}, "notes": ["Charges from +1 to −1 were calculated, in a supercell of 63 atoms whose images lie 9.5 Å apart. There, at one mean-value k-point, away from Γ, VASP relaxed eleven defect structures with PBEsol, and then, with r²SCAN, the best at each charge that the defect held. A relaxation stops, often at its first step in the second functional, once it is predicted to gain under 4 meV more in the first or 8 meV in the second, and that gain is counted. One that runs out of steps may have up to 50 meV left. The size correction (after Kumagai and Oba) uses a static permittivity of 15 to 43 by axis.", "The remaining notes are on the crystal's structure and ground state.", "In a wide-gap oxide of Ti, V, Nb, Ta, Mo or W, the gap in r²SCAN is typically 0 to 15% below the measured edge of absorption, by our tests."], "caution": "Some of these results are doubtful; see the notes after them.", "values": {"host_band_gap_eV": 4.63, "stable_charges": [1, 0, -1], "transition_levels": [{"charges": "+1/0", "above_valence_band_eV": 3.92, "below_conduction_band_eV": 0.71, "kind": "electron localised at the defect"}, {"charges": "0/-1", "above_valence_band_eV": null, "below_conduction_band_eV": null}], "formation_energy_with_fermi_level_at_valence_band_top_eV": {"+1": -2.49, "0": 1.43, "-1": 5.86}, "formation_energy_with_fermi_level_in_mid_gap_eV": -0.18, "growth_for_these_energies": {"favours_the_defect": "most", "chemical_potentials_from_elements_at_0_K_eV": {"H": -0.71}, "in_equilibrium_with": ["H₂ gas at 1000 K and 1 bar"]}, "unpaired_electrons": {"+1": 0, "0": 1, "-1": 0}, "capture_of_a_carrier": {"charge_before": 0, "captures": "hole", "zero_phonon_line_eV": 3.92, "relaxation_energy_eV": 0.74, "mean_phonon_energy_meV": 90, "huang_rhys_factor": 8.2, "classical_barrier_to_nonradiative_capture_eV": 3.44, "emission_peak_if_radiative_eV": 3.18, "emission_width_at_300_K_eV": 0.63}}, "structure": {"cell": {"a": 15.377, "b": 3.743, "c": 9.163, "beta": 99.5}, "sites": [["Li", "4i", 0.049, 0, 0.7527], ["Ti", "4i", 0.115, 0, 0.0939], ["Ti", "4i", 0.167, 0, 0.4354], ["Ti", "4i", 0.2295, 0, 0.7711], ["O", "2a", 0, 0, 0], ["O", "4i", 0.0736, 0, 0.2879], ["O", "4i", 0.1292, 0, 0.6129], ["O", "4i", 0.1584, 0, 0.9049], ["O", "4i", 0.2389, 0, 0.2432], ["O", "4i", 0.2958, 0, 0.5725], ["O", "4i", 0.3531, 0, 0.8878]], "relaxed_in": "r²SCAN", "starting_structure": "a measured one from the Crystallography Open Database"}, "ground_state": {"method": "r²SCAN", "program": "our DFT code", "energy_above_hull_meV_per_atom": 27, "magnetic_order": "none"}, "notes_on_the_results": {"notes": ["Aligned by the mean electrostatic potential, HSE06's valence-band top lies 0.66 eV below r²SCAN's, and its conduction-band bottom 0.57 eV above r²SCAN's, whose gap is 3.41 eV with the supercell's settings. Unless it is said below, a deep level stays put while those edges move, so its depth changes by that edge's shift.", "At the level (+1/0) the electron is localised on a single Ti (one with 6 O neighbours). Its energy is taken from the orbital that it fills, in the distorted cell with that orbital empty, since r²SCAN would spread it out, and moves with the conduction-band bottom from r²SCAN to HSE06. The level (0/−1) isn't settled, since if the localised electron comes out too deep, it comes out too near the conduction band. The crossing (+1/−1) doesn't depend on that, and lies 4.18 eV above the valence-band top.", "At a charge of +1, it has 1 O at 0.98 Å. At a charge of −1, it has 2 Ti at 1.93 to 1.99 Å, 1 Li at 2.13 Å and 1 O at 2.13 Å, and one O atom has moved 1.0 Å away from it. At a charge of 0 the defect has the localised electron. 80% of its orbital is on one Ti. The Ti's 6 bonds to O, of 1.88 to 2.03 Å, lengthen by between 0.03 and 0.09 Å.", "At a charge of 0 the defect can capture a hole from the valence-band top, which frees 3.92 eV. The atoms then move, by 0.9 amu^½ Å in mass-weighted distance, and give 0.74 eV to phonons, so the emission peaks at 3.18 eV. Of that relaxation, 0.33 eV is the correction for the cell's size, mostly for the ions' polarisation beyond it. The motion and its forces are only those within the cell. By the forces that set off that motion, the phonons' mean energy is 90 meV, and so the Huang–Rhys factor is 8.2. That makes the band 0.61 eV wide at half its height in the cold, and 0.63 eV at 300 K. The two states' parabolas cross 3.4 eV up, which is the classical barrier to capture without light. Any error in HSE06's gap passes into these energies. Stiff modes rule the phonons' mean energy, so the Huang–Rhys factor is a lower bound. The hole is taken from its band's edge, though by this method it first traps itself in this crystal, by 0.76 eV, which would lower the zero-phonon line by as much. In our tests in GaN, this method's emission peaks were 0.15 to 0.9 eV too low.", "By this method an electron also traps itself in the perfect crystal, by 0.43 eV, so no more than the rest of its depth binds it to the defect.", "These numbers aren't settled, and are only for information. Counted from the valence-band top, the runs put the level (0/−1) at 4.43 eV.", "H₂ is taken as no richer than at 1000 K and 1 bar, and all else is at 0 K. Steam and hydrogen's other gaseous compounds are counted only as solids at 0 K, so in a crystal that hydrogen reduces easily the true formation energy is higher. With the Fermi level less than 2.49 eV above the valence-band top its energy is below zero, so it would form until it had pushed the Fermi level back.", "The charge 0 is stable by only 0.26 eV, which is within this method's error, so it may not be stable at all. Only its likeliest places were calculated, so a lower one may have been missed. Only the nearest neighbours are listed, so longer bonds may be left out. In such a compound of Ti, HSE06's gap may be too wide as well as too narrow, and the levels' depths err with it. The edges' error also passes into the formation energies of charged states, and of those with a shallow or localised carrier."], "on_the_method": {"known_error": "This sort of defect wasn't checked systematically, but donors' levels deeper than 0.1 eV were 0.4 eV from measured ones on average, and anion vacancies' 0.6 eV; formation energies were 0.5 eV off for Schottky and Frenkel pairs, nearly all in halides, and a like calculation of neutral oxygen vacancies was 0.8 eV off."}}, "run_times": {"this_property": ["Our DFT code, r²SCAN single point (21 atoms, 36 k-points): 12 s on 4 vCPUs (Intel Xeon).", "Our DFT code, HSE06 single point with band energies (21 atoms, 25 k-points, bands at 5 k-points): 92 s on 16 vCPUs (Intel Xeon).", "Our DFT code, r²SCAN single point with band energies (21 atoms, 80 k-points, bands at 4 k-points): 22 s on 4 vCPUs (Intel Xeon).", "Our DFT code, r²SCAN DFPT Γ-point phonons, permittivity and Born charges with their ground state (21 atoms, 36 k-points, further k-points of its own for the field's response): 48 s on 16 vCPUs (AMD EPYC).", "pydefect, finite-size charge corrections, 18 runs: 2 to 4 s each on 4 vCPUs (AMD EPYC), summing to 53 s.", "Its runs, timed or not, include those on the perfect crystal, and any on an element, but not those behind its hull of competing phases."]}}